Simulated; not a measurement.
{"formula": "ScV2Pt9", "space_group": "P4/mmm", "property": "electric field gradients and quadrupole couplings", "method": {"name": "r²SCAN", "program": "dft", "known_error": "These runs use the DFT code's usual PAW data, as the ground state did."}, "notes": ["The gradients are for atoms at rest. Vzz is the tensor's principal value of largest size. A coupling is the size of eQVzz/h, for the isotope's tabulated quadrupole moment Q (Stone, IAEA, INDC(NDS)-0833, 2021). A site's number counts its element's sites in the structure's order.", "Spin–orbit coupling is left out, which can move the gradients at and beside Pt. In our tests it moved some heavy elements' by next to nothing, and Bi's in Bi₂Se₃ by over half.", "The gradients are those of the magnetic state, whose order, uneven filling of the orbitals or slight distortion can give a site a gradient or an asymmetry that the structure's symmetry forbids. Where it makes a site's atoms differ, the largest is given. An NQR line leaves out the hyperfine field of that order, which would split it.", "The remaining notes are on the crystal's structure and ground state.", "r²SCAN can give a metal moments that are too large, or that the real one lacks, and can choose the wrong order."], "caution": "Some of these results are doubtful; see the notes after them.", "structure": {"cell": {"a": 3.922, "c": 11.795}, "sites": [["Sc", "1a", 0, 0, 0], ["V", "2g", 0, 0, 0.335], ["Pt", "1c", 0.5, 0.5, 0], ["Pt", "2e", 0, 0.5, 0.5], ["Pt", "2h", 0.5, 0.5, 0.3362], ["Pt", "4i", 0, 0.5, 0.173]], "relaxed_in": "r²SCAN", "starting_structure": "a calculated one from the Alexandria database"}, "values": {"sites": {"Sc": {"Vzz_1e21_V_per_m2": 0.21, "asymmetry": 0.0, "isotope": "45Sc", "quadrupole_coupling_size_MHz": 1.1, "highest_NQR_line_MHz": 0.236}, "V": {"Vzz_1e21_V_per_m2": -0.27, "asymmetry": 0.0, "isotope": "51V", "quadrupole_coupling_size_MHz": 0.334, "highest_NQR_line_MHz": 0.072}, "Pt1": {"Vzz_1e21_V_per_m2": -9.61, "asymmetry": 0.0, "Vzz_axis": "along c"}, "Pt2": {"Vzz_1e21_V_per_m2": -3.25, "asymmetry": 0.06, "Vzz_axis": "at right angles to c"}, "Pt3": {"Vzz_1e21_V_per_m2": -3.67, "asymmetry": 0.0, "Vzz_axis": "along c"}, "Pt4": {"Vzz_1e21_V_per_m2": -5.86, "asymmetry": 0.21, "Vzz_axis": "at right angles to c"}}}, "ground_state": {"method": "r²SCAN", "program": "dft", "energy_above_hull_meV_per_atom": 5, "magnetic_order": "ferromagnetic", "kind_of_order_is_decided_in_this_method": false}, "notes_on_the_results": {"notes": ["At Pt2, a coarser mesh of k-points changes the gradient by 6%.", "By Löwdin's projections in the DFT code, Pt1's d orbitals hold 9.00 electrons, and dxy + dx²−y² − (dxz + dyz)/2 − dz² is +0.07, with z along the axis of Vzz; Pt3's d orbitals hold 8.95 electrons, and dxy + dx²−y² − (dxz + dyz)/2 − dz² is +0.04, with z along the axis of Vzz; Pt4's d orbitals hold 8.97 electrons, and dxy + dx²−y² − (dxz + dyz)/2 − dz² is +0.05, with z along the axis of Vzz. These counts move charge from anions to cations, so they compare only between sites with like neighbours, and to about 0.03 electron. A positive imbalance makes Vzz more positive, but uneven p orbitals, which aren't counted, often outweigh it.", "The gradient at Pt1, Pt2, Pt3 and Pt4 is what is left of large parts that cancel.", "At Sc and V, a coarser mesh of k-points may change the gradient by up to a quarter, or by 0.04 × 10²¹ V/m² where it is small.", "We haven't compared a gradient at Pt1, Pt2, Pt3 and Pt4 with measurement, so the known error doesn't cover it.", "The remaining notes are on the crystal's structure and ground state.", "The magnetic order is undecided, since the lowest states are too close to rank with confidence."]}, "run_times": {"this_property": ["r²SCAN single point with electric field gradients (12 atoms, 1,014 k-points, spin-polarised): 92 s on 16 vCPUs (Intel Xeon).", "r²SCAN single point with electric field gradients on a coarser k-mesh as a check (12 atoms, 486 k-points, spin-polarised): 2.4 min on 4 vCPUs (Intel Xeon).", "r²SCAN single point (12 atoms, 486 k-points, spin-polarised): 46 s on 16 vCPUs (AMD EPYC).", "Together these used 46 vCPU-minutes."]}}